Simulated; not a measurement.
{"formula": "Ti7Zn2In3", "space_group": "Fmmm", "property": "electric field gradients and quadrupole couplings", "method": {"name": "r²SCAN", "program": "dft", "known_error": "In our tests on 74 crystals, none a known magnet or with a U, 83 quadrupole couplings lay typically 10% from the measured ones, but small ones can be far off, and in four salts with nearly degenerate d orbitals Fe's Mössbauer splittings were mostly 1.6 to 3 times too large."}, "notes": ["The gradients are for atoms at rest. Vzz is the tensor's principal value of largest size. A coupling is the size of eQVzz/h, for the isotope's tabulated quadrupole moment Q (Stone, IAEA, INDC(NDS)-0833, 2021). A site's number counts its element's sites in the structure's order.", "Spin–orbit coupling is left out, which can move the gradients at and beside In. In our tests it moved some heavy elements' by next to nothing, and Bi's in Bi₂Se₃ by over half.", "The gradients are those of the magnetic state, whose order, uneven filling of the orbitals or slight distortion can give a site a gradient or an asymmetry that the structure's symmetry forbids. Where it makes a site's atoms differ, the largest is given. An NQR line leaves out the hyperfine field of that order, which would split it.", "The remaining notes are on the crystal's structure and ground state.", "r²SCAN can give a metal moments that are too large, or that the real one lacks, and can choose the wrong order."], "caution": "Some of these results are doubtful; see the notes after them.", "structure": {"cell": {"a": 5.766, "b": 8.606, "c": 17.233}, "sites": [["Ti", "4a", 0, 0, 0], ["Ti", "8f", 0.25, 0.25, 0.25], ["Ti", "16j", 0.25, 0.25, 0.0837], ["Zn", "8i", 0, 0, 0.1616], ["In", "4b", 0, 0, 0.5], ["In", "8i", 0, 0, 0.3268]], "relaxed_in": "r²SCAN", "starting_structure": "a calculated one from the Alexandria database"}, "values": {"sites": {"Ti1": {"Vzz_1e21_V_per_m2": -4.31, "asymmetry": 0.29, "isotope": "49Ti", "quadrupole_coupling_size_MHz": 25.7, "highest_NQR_line_MHz": 5.47}, "Ti2": {"Vzz_1e21_V_per_m2": 0.71, "asymmetry": 0.75, "isotope": "49Ti", "quadrupole_coupling_size_MHz": 4.25, "highest_NQR_line_MHz": 0.855}, "Ti3": {"Vzz_1e21_V_per_m2": 1.96, "asymmetry": 0.34, "isotope": "49Ti", "quadrupole_coupling_size_MHz": 11.7, "highest_NQR_line_MHz": 2.49}, "Zn": {"Vzz_1e21_V_per_m2": -4.7, "asymmetry": 0.8, "isotope": "67Zn", "quadrupole_coupling_size_MHz": 13.9, "highest_NQR_line_MHz": 3.79}, "In1": {"Vzz_1e21_V_per_m2": 13.7, "asymmetry": 0.21, "Vzz_axis": "along c (towards a neighbouring In)", "isotope": "115In", "quadrupole_coupling_size_MHz": 255, "highest_NQR_line_MHz": 42.4}, "In2": {"Vzz_1e21_V_per_m2": -17.3, "asymmetry": 0.01, "Vzz_axis": "along b", "isotope": "115In", "quadrupole_coupling_size_MHz": 323, "highest_NQR_line_MHz": 53.9}}}, "ground_state": {"method": "r²SCAN", "program": "dft", "energy_above_hull_meV_per_atom": 54, "magnetic_order": "antiferromagnetic"}, "notes_on_the_results": {"notes": ["By Löwdin's projections, In1's p orbital along the axis of Vzz holds 0.78 electrons, and the two across it 1.03 each on average; In2's p orbital along the axis of Vzz holds 1.11 electrons, and the two across it 0.91 each on average. These counts move charge from anions to cations, so they compare only between sites with like neighbours, and to about 0.03 electron. In our tests such counts followed large changes of a gradient, but not always those of about 10%.", "At Ti1, Ti2, Ti3 and Zn, a coarser mesh of k-points may change the gradient by up to a quarter, or by 0.04 × 10²¹ V/m² where it is small.", "The remaining notes are on the crystal's structure and ground state.", "In its magnetic order, a distortion strains the crystal by up to 0.2% and shifts atoms by up to 0.02 Å, which is averaged out in the structure that is given."]}, "run_times": {"this_property": ["r²SCAN single point with electric field gradients, 2 runs (24 atoms, spin-polarised): 2.5 min (200 k-points) and 4.8 min (504 k-points) on 16 vCPUs (AMD EPYC).", "r²SCAN single point (24 atoms, 192 k-points, spin-polarised): 3.3 min on 16 vCPUs (AMD EPYC).", "Together these used 2.8 vCPU-hours."]}}